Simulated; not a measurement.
{"property": "adsorption energy beyond DFT", "adsorbate": "SiH4", "adsorbate_name": "silane", "adsorbate_formula": "H4Si", "surface": "bare Cu(100)", "series": ["Adsorption of the hydrides of Si, P, S and Cl on bare Cu(100), changing the element", "Adsorption of the chlorosilanes on bare Cu(100), changing the number of Cl", "Adsorption of the methylsilanes on bare Cu(100), changing the number of methyl groups", "Adsorption of the dimethylaminosilanes on bare Cu(100), changing the number of amino groups", "Adsorption of the compounds SiX4 on bare Cu(100), changing the ligands", "Adsorption of the compounds MH4 on bare Cu(100), changing the central atom M", "Adsorption of SiH4 on bare Cu, changing the face"], "definition": "The energy of the slab with one adsorbate, less those of the relaxed clean slab and the free adsorbate, so that a negative one means binding. It has no zero-point, thermal or spin–orbit term.", "slab": "The slab was cut from the bulk crystal, with 4 atomic layers. The lowest 2 are held at the bulk's places. Its cell has 64 Cu, and one adsorbate on one side, which is 0.99 per nm².", "structures": "A value beyond DFT is from single points on r²SCAN+rVV10's lattice and structures, and not at its own minimum. The structure with the adsorbate is the lowest found in which it stays whole, from poses that learned potentials proposed. Its Si is bonded to 2 Cu of the surface; 2 of its H are each bonded to 1 Cu of the surface.", "methods": {"RPA": "Exact exchange and the RPA's correlation on PBEsol's orbitals, with PAW, cutoffs of 570 eV for the orbitals and 200 eV for the response, and the DFT code's own corrections for that cutoff and for the mesh. It takes the whole slab, without spin, in a cell 22 Å high, with a shifted 2×2 mesh, and the free adsorbate in a box. The slab has Fermi–Dirac smearing of 0.1 eV.", "the functionals": "Plane-wave PAW DFT, with a dipole correction and Gaussian smearing of 0.2 eV, extrapolated to none. r²SCAN+rVV10 relaxed the slabs at a cutoff of 570 eV with a shifted 2×2 mesh, and their energies are single points with a shifted 4×4 mesh. rev-vdW-DF2, vdW-DF2 and RPBE each relaxed the lowest structure and its references again, with no search of its own (so a looser form may be lower in it) and with the slab scaled to its own lattice, at 510 eV (570 for vdW-DF2). The free adsorbate is in a box, at Γ with 0.01 eV of smearing. The DFT code's cutoffs are the middle of a smooth edge, and its single points have its search for lower electronic states. The slab's runs have no spin."}, "known_errors": {"beyond DFT": "This sort of face and adsorbate is unchecked against measurements. Against 16 measured energies of NH₃ and small organic molecules on Cu, Ag, Au and Pt, RPA erred by 0.12 eV (18%) on average, and missed our marks for changes between like cases; r²SCAN+rVV10 erred by 0.22 eV (31%) in the same cases. In tests of convergence alone, a finer mesh or a higher response cutoff moved the RPA by 0.01 eV (1%) on average.", "the functionals": "Against 16 measured energies of NH₃ and small organic molecules on Cu, Ag, Au and Pt, r²SCAN+rVV10 failed our check. It missed them by 0.22 eV on average (31% of their mean), always binding too strongly, and changes between like cases by 0.22 eV (42%). The other methods' errors in the energies were 11% in rev-vdW-DF2, 34% in vdW-DF2 and 55% in RPBE (4 cases). None of those adsorbates had Si. Against the RPA on its own structures, on Cu, Ru, Mo and TiN, r²SCAN+rVV10 bound molecules more strongly by 0.42 eV on average (44%, in 38 cases), and atoms and radicals by 0.45 eV (12%, in 17). rev-vdW-DF2 did so by 21% and 13%. In 70 random cases, two searches that were at least as thorough as this one differed by over 0.05 eV in five (by up to 1.2 eV, or about 50%), and in a sixth only one of them found a minimum with the molecule whole. So a lower structure is missed in a few per cent or more. In 25 cases, 1.3 to 2 times the area moved the energy by 0.02 eV on average (1%), and 0.19 at most. On ten metallic faces two more held layers moved CO's and O's energies by 0.06 eV on average (2%), and by 0.13 at most."}, "notes": ["In r²SCAN+rVV10 the search also met a lower product of a reaction, so the whole adsorbate is at best metastable."], "doubts": ["Some of these results are doubtful; see the notes after them."], "adsorption_energy_eV": {"RPA": -0.12, "r²SCAN+rVV10": -0.78, "rev-vdW-DF2": -0.42, "vdW-DF2": -0.19, "RPBE": 0.11}, "agreement": "The methods disagree on the sign, which isn't negative in RPBE.", "structure": {"about": "In Å, from the slab's nearest atom, with z along the outward normal.", "cell_ang": [[10.07, 0.0, 0.0], [0.0, 10.07, 0.0], [0.0, 0.0, 22.0]], "adsorbate": ["Si 0.00 1.28 1.98", "H 1.22 1.28 2.83", "H 0.00 -0.35 1.57", "H 0.00 2.91 1.57", "H -1.21 1.28 2.84"], "nearest_atoms_of_the_slab": ["Cu 0.00 0.00 0.00", "Cu 0.00 2.56 0.00", "Cu 0.00 -2.51 -0.10", "Cu 0.00 5.06 -0.10", "Cu 2.55 0.02 -0.12", "Cu 2.55 2.54 -0.12", "Cu -2.55 2.54 -0.12", "Cu -2.55 0.02 -0.12", "Cu 2.52 -2.50 -0.12", "Cu 2.52 5.05 -0.12", "Cu -2.52 5.05 -0.12", "Cu -2.52 -2.50 -0.12", "Cu 1.25 -1.23 -1.84", "Cu 1.25 3.79 -1.84", "Cu -1.25 3.79 -1.83", "Cu -1.25 -1.23 -1.83"]}, "notes_on_the_results": {"doubts": ["The RPA's value includes a correction of -0.15 eV for its mesh, which may be too coarse."]}, "run_times": ["the RPA on PBEsol's orbitals, in the DFT code (69 atoms): 163 s on one H100.", "the RPA on PBEsol's orbitals, in the DFT code (64 atoms): 145 s on one H200.", "the RPA on PBEsol's orbitals, for the free adsorbate, in the DFT code (5 atoms): 13 s on one H200."]}